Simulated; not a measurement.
{"formula": "LiGaO2", "space_group": "Pna2_1", "property": "the gap's shift by zero-point motion and by warming, and its slope", "method": {"name": "the gap with temperature, starting from the crystal as relaxed in r²SCAN", "program": "VASP 6.6.1; our DFT code; the learned potential PET-OMAD; the learned potential PET-MAD", "settings": {"functional": "r2SCAN"}, "run_in": "r²SCAN", "by_quantity": ["band gap: r²SCAN's gap plus its shift to 300 K, by r²SCAN's harmonic phonons, and in part a learned potential's expansion of a structure that it relaxed and DFT didn't", "slope of the gap with temperature, zero-point shift of the gap: r²SCAN's harmonic phonons, and in part a learned potential's expansion of a structure that it relaxed and DFT didn't"], "in_general": "Second-order perturbation theory (Allen, Heine and Cardona, non-adiabatic) shifts the ground state's band edges by PBEsol's or r²SCAN's harmonic phonons, corrected for long polar waves. Thermal expansion comes from a learned potential, which relaxes the crystal itself, and its effect from the ground state's method. Anharmonicity, spin–orbit coupling and excitons are omitted. PBE's zero-point shifts mostly lie within 25% of measured ones (Miglio and others, 2020), and slopes are usually too gentle. A run that names no functional takes r²SCAN where the tool allows that for the crystal, and otherwise PBEsol. In our tests on 15 crystals, r²SCAN's zero-point shifts were 40% over measured ones at the median. PBEsol's shifts are ABINIT's or Quantum ESPRESSO 7.5's, with our own pseudopotentials. r²SCAN's are VASP's, from displaced supercells. Our scripts join the sums and work out α, the expansion, supercells' force constants and, outside ABINIT, the longest waves."}, "caution": "Some of these results are doubtful; see the notes after them.", "values": {"zero-point_shift_of_the_gap_with_r²SCAN's_phonons_in_meV": -477, "shift_of_the_gap_at_300_K_from_the_static_crystal's_with_r²SCAN's_phonons_in_meV": -588, "change_of_the_gap_with_temperature_near_300_K_with_r²SCAN's_phonons_in_meV/K": -0.693, "change_of_the_gap_with_temperature_near_300_K_at_a_fixed_lattice_with_r²SCAN's_phonons_in_meV/K": -0.604, "zero-point_shift_of_the_gap_at_a_fixed_lattice_with_r²SCAN's_phonons_in_meV": -433, "shift_of_the_gap_at_300_K_at_a_fixed_lattice_with_r²SCAN's_phonons_in_meV": -533, "band_gap_at_300_K_with_r²SCAN's_phonons_in_eV": 3.39, "Fröhlich_coupling_α_of_the_more_strongly_coupled_carrier_with_r²SCAN's_phonons": 3.1}, "structure": {"cell": {"a": 5.394, "b": 6.35, "c": 5.007}, "sites": [["Li", "4a", 0.0821, 0.1243, 0], ["Ga", "4a", 0.0828, 0.6261, -0.0042], ["O", "4a", 0.07, 0.6133, 0.6258], ["O", "4a", 0.0911, 0.1374, 0.6053]], "relaxed_in": "r²SCAN", "starting_structure": "a measured one from the Crystallography Open Database"}, "notes_on_the_results": {"notes": ["The gap with temperature, by the non-adiabatic theory of Allen, Heine and Cardona in VASP, with r²SCAN's electrons and harmonic phonons in the ground state's own cell. Between the ground state's band edges this calculation has a gap of 3.92 eV.", "At a fixed lattice, zero-point motion moves the valence edge (at Γ) by +261 meV and the conduction edge (at Γ) by −172, and so the gap by −433. At 300 K these are +316, −218 and −533 meV.", "For comparison, the long-range field of polar phonons alone would bind a hole by 262 meV (α = 3.1, with ⟨√m⟩² = 2.1 electron masses), and an electron by 116 meV (α = 1.4, with ⟨√m⟩² = 0.42 electron masses). That is Fröhlich's αħω, with ε∞ = 3.1, ε₀ = 6.5 and a mean polar phonon of 84 meV. The Born charges and ε∞ are by perturbation theory in our DFT code, with r²SCAN.", "The phonons' mean energy is 51 meV. The atoms' root mean square displacements along one axis at 0 and 300 K are, in pm: Li 7.8 and 10.0; O 5.4 and 8.0; Ga 3.8 and 7.1.", "The thermal expansion is by the quasi-harmonic approximation to first order, in the learned potential PET-OMAD, on a structure that the potential relaxed and DFT didn't. Put on the ground state's own cell, it changes the volume by +1.37% at 0 K and +1.70% at 300 K, by which temperature it has changed a by +0.49%, b by +0.79% and c by +0.41%. In r²SCAN that moves the gap by −44 and −54 meV, with a slope of −0.089 meV/K near 300 K. A second learned potential, PET-MAD, gives its own expansion, likewise of a structure that it relaxed, by which the gap in r²SCAN moves by −37 and −46 meV, with a slope of −0.073 meV/K. Such potentials' expansions are typically 10 to 20% off measurement, and they often err on which axis expands more.", "In all, the gap lies −477 meV from the static crystal's at 0 K, and −588 meV at 300 K. Near 300 K it changes by −0.693 meV/K: −0.604 by vibrations and −0.089 by expansion. With r²SCAN's static gap of 3.97 eV, that leaves 3.39 eV at 300 K.", "The phonons were calculated in one supercell, of 64 atoms and with one wave vector for its electrons, and interpolated to a mesh of 14×12×14, with a correction for longer polar waves. Halving that mesh moves the shifts at 0 and 300 K by 21 and 14 meV, and the slope by 0.02 meV/K. The sum's broadening, of 20 meV, makes the polar phonons' part of the slope a tenth or two too steep. The interpolation has the atoms' dipoles but not their quadrupoles, which overstates the piezoelectric coupling to sound, and can steepen the gap's fall by a few hundredths of a meV/K."], "on_the_method": {"caveats": ["A second learned potential, PET-MAD, gives its own expansion, likewise of a structure that it relaxed, by which the gap in r²SCAN moves by −37 and −46 meV, with a slope of −0.073 meV/K. Such potentials' expansions are typically 10 to 20% off measurement, and they often err on which axis expands more."]}}, "run_times": {"this_calculation": ["Our DFT code, r²SCAN single point, 8 runs (16 atoms): from 11 s (54 k-points) to 27 s (240 k-points) on 4 vCPUs (AMD EPYC), summing to 2.4 min.", "Our DFT code, r²SCAN DFPT permittivity and Born charges with their ground state (16 atoms, 54 k-points, 96-point k-mesh for the field's response in a reduced basis): 65 s on 16 vCPUs (AMD EPYC).", "The learned potential PET-OMAD, relaxation, and quasi-harmonic phonons in supercells (16-atom unit cell): 2.6 min on 4 vCPUs (AMD EPYC).", "Our DFT code, r²SCAN single point with band energies, 7 runs (16 atoms, 54 k-points, bands at 57 k-points): 15 to 26 s each on 4 vCPUs (AMD EPYC), summing to 2.3 min.", "The learned potential PET-MAD, relaxation, and quasi-harmonic phonons in supercells (16-atom unit cell): 3.5 min on 4 vCPUs (AMD EPYC)."]}}